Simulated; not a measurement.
{"subject": "Diffusion of one Ru adatom on Mo(110), with half a layer of O in threefold hollows (2×1)", "series": ["Adatoms on Mo(110), with half a layer of O in threefold hollows (2×1), in which the adatom changes"], "substrate": "The cell has Mo₆₄O₈ and one adatom, in 10.89 × 10.89 Å at 109°, and is 23.3 Å high. The slab was cut from the bulk crystal, with 4 atomic layers. The lowest 2 are held at the bulk's places. Its lattice constants are r²SCAN+rVV10's. The pattern of O is borrowed from W(110). The clean slab was relaxed in each semilocal method, also from one random shake, which found nothing lower by over 0.02 eV.", "method": {"r²SCAN+rVV10": "Plane-wave PAW in the DFT code, with a cutoff of 570 eV (the middle of a smooth one), 3 × 3 k-points centred on Γ, Gaussian smearing of 0.15 eV extrapolated to zero, and a dipole correction. Spin is collinear, with a free moment. Each site and saddle is converged to 0.03 eV/Å on DFT's own forces, and each saddle's DFT curvature along its path is negative or nearly zero, unless a doubt says otherwise. Forces had an SCF tolerance of 1e-6 eV an atom, which is looser than the default. Each energy had the default, and the program's search for lower electronic states.", "rev-vdW-DF2": "Converged in the same way in the same cell, with a cutoff of 510 eV. r²SCAN+rVV10's points didn't give its barriers, so it had a search of its own, from those paths.", "RPBE": "Converged in the same way in the same cell, with a cutoff of 510 eV. r²SCAN+rVV10's points didn't give its barriers, so it had a search of its own, from those paths.", "search": "The learned potential PET-MAD-S v1.6.0, corrected to this case's 75 r²SCAN+rVV10 points, proposed the structures. From 18 unlike places it found 7 sites and traced 41 paths between sites. Exchange with the surface's atoms isn't covered. Every energy here is DFT's, but which sites a saddle joins, and the stability of each point in other directions, rest on that corrected potential.", "left_out": "The energies have no zero-point or thermal part, and no spin–orbit coupling. The cell is neutral, and the surface has no defects but those named."}, "known_errors": ["Against 87 measured barriers on flat faces, mostly of metals, r²SCAN+rVV10's median error is 26% (0.08 eV), more often too high than too low, which misses our mark of 20%. Between cases that share an adatom or a substrate and differ by over 0.1 eV, it has the right order in 169 of 186 pairs, with a mean error of 47% of the mean difference. The measurements have errors too, and those of different laboratories sometimes differ severalfold. Only 9 of them aren't on metals (Ge(001), Si(001), TiO2(110), graphene), and there the median error is 31% (0.09 eV), or 26% in PBEsol.", "Against 26 measured adsorption energies of metal atoms, nearly all on metals, r²SCAN+rVV10's median error is 26% (0.53 eV; always guessing the measured median gives 15%), and it binds too strongly in 21. That misses our mark of 10%.", "A harder search from other starts, begun on another potential, was made for 19 random cases of this sort (4 slower ones, on the less symmetric faces above all, had not ended, and may do worse). It changed 1 of 18 barriers by over 0.03 eV (+0.12 eV), and 3 more had a value in only one of the searches. Rearranged structures are only met by chance, and it met one over 0.1 eV below the usual search's lowest in 4 of those cases. In one its lowest site was 0.1 eV (3%) lower.", "Thicker or wider slabs of this sort weren't tried with an adatom."], "meanings": "An adsorption energy is from the clean slab and the free atom, and is negative where the atom binds. A barrier for hopping is the highest saddle on the lowest route that was found from the adatom's lowest site to a copy of it, less that site's energy. A structure counts as rearranged, and not as a site, if an atom of the slab has left its place, or if the adatom lies over 2 Å below where it would touch the slab from above (by covalent radii).", "doubts": ["Some of these results are doubtful; see the notes after them."], "energies_eV": {"barrier for hopping, in the easiest direction": {"r²SCAN+rVV10": 0.977, "rev-vdW-DF2": 0.942, "RPBE": 0.895}, "barrier for hopping, in any other direction": {"r²SCAN+rVV10": 1.226, "rev-vdW-DF2": 1.231, "RPBE": 1.16}, "adsorption energy": {"r²SCAN+rVV10": -4.685, "rev-vdW-DF2": -5.262, "RPBE": -4.153}, "adsorption energy in the rearranged structure": {"r²SCAN+rVV10": -5.073}}, "agreement_between_methods": ["The barrier for hopping spans 0.082 eV among these 3 methods, or 9% of their mean size.", "The adsorption energy spans 1.109 eV among these 3 methods, or 24% of their mean size.", "They agree on the sign of each energy that more than one of them gives."], "routes_in_r²SCAN+rVV10": {"barrier for hopping, in the easiest direction": "On the corrected potential the route has 2 moves, of 2.6 and 0.2 Å, and advances by (-0.9, 2.6) Å. A move of under 0.3 Å is the surface's own rearrangement, such as a dimer's flip.", "barrier for hopping, in any other direction": "On the corrected potential the route has 4 moves, of 0.2, 3.3, 1.9 and 2.0 Å, and advances by (-6.3, 2.6) Å. A move of under 0.3 Å is the surface's own rearrangement, such as a dimer's flip."}, "sites_and_saddles_in_r²SCAN+rVV10": {"lowest site": {"nearest_neighbours_A": "1 Mo at 2.23, 1 Mo at 2.52, 1 O at 2.63, 1 Mo at 2.65", "height_over_the_clean_slab's_outermost_atom_A": 0.57, "most_displaced_atom_of_the_slab": "O, by 0.22 Å", "adatom's_Bader_charge_e": -0.29, "adatom's_Hirshfeld_moment_muB": 0.0, "change_in_the_work_function_eV": -0.41, "atoms_around_the_adatom_A": "Ru 0.00 0.00 0.00; Mo 0.85 1.25 -1.64; Mo -1.02 -1.61 -1.65; O -2.49 -0.68 -0.49; Mo -1.85 1.00 -1.61; Mo 1.63 -1.42 -1.68; O 2.34 2.12 -0.52; O 3.11 -0.55 -0.54; O -1.52 -3.23 -0.55; O -3.27 1.97 -0.56; Mo -0.07 -0.18 -3.90; Mo -0.14 3.73 -1.74; Mo 3.62 1.07 -1.69"}, "saddle of the hop in the easiest direction": {"energy_over_the_lowest_site_eV": 0.977, "nearest_neighbours_A": "1 Mo at 2.24, 1 Mo at 2.38", "height_over_the_clean_slab's_outermost_atom_A": 0.7, "most_displaced_atom_of_the_slab": "O, by 0.23 Å", "adatom's_Bader_charge_e": -0.19, "adatom's_Hirshfeld_moment_muB": 0.84, "cell's_moment_muB": 0.96, "change_in_the_work_function_eV": -0.39, "adatom's_rough_share_of_the_motion_along_the_path": 0.94, "atoms_around_the_adatom_A": "Ru 0.00 0.00 0.00; Mo 1.26 0.10 -1.85; Mo -1.57 -0.09 -1.79; O -2.11 -1.80 -0.65; O 2.76 0.94 -0.66; Mo 0.22 2.57 -1.80; O -2.98 0.88 -0.68; Mo -0.58 -2.63 -1.76; Mo 2.04 -2.50 -1.83; O 1.67 3.43 -0.68; Mo -2.38 2.50 -1.79; O 3.50 -1.70 -0.68"}, "saddle of the hop in another direction": {"energy_over_the_lowest_site_eV": 1.226, "nearest_neighbours_A": "1 O at 2.02, 1 O at 2.05, 1 Mo at 2.28, 1 Mo at 2.58", "height_over_the_clean_slab's_outermost_atom_A": 0.69, "most_displaced_atom_of_the_slab": "O, by 1.22 Å, with its neighbours 1 Ru at 2.02, 1 Mo at 2.04, 1 Mo at 2.05 Å", "adatom's_Bader_charge_e": 0.37, "adatom's_Hirshfeld_moment_muB": 0.96, "cell's_moment_muB": 1.06, "change_in_the_work_function_eV": -0.29, "adatom's_rough_share_of_the_motion_along_the_path": 0.3, "atoms_around_the_adatom_A": "Ru 0.00 0.00 0.00; O 1.32 1.51 -0.24; O 1.08 -1.67 -0.47; Mo -1.21 0.20 -1.93; Mo 1.82 0.29 -1.80; Mo -0.25 -2.36 -1.84; Mo 0.82 2.74 -1.79; O -0.61 3.66 -0.68; Mo -1.99 2.75 -1.85; Mo 2.59 -2.38 -1.76; Mo -2.85 -2.44 -1.81; Mo -3.77 0.13 -1.82"}, "other site 1": {"energy_over_the_lowest_site_eV": 0.116, "nearest_neighbours_A": "1 Mo at 2.32, 1 Mo at 2.35, 1 Mo at 2.77", "height_over_the_clean_slab's_outermost_atom_A": 0.65, "most_displaced_atom_of_the_slab": "O, by 1.09 Å, with its neighbours 1 Mo at 1.91, 1 Mo at 2.09, 1 Mo at 2.19 Å", "adatom's_Bader_charge_e": -0.41, "adatom's_Hirshfeld_moment_muB": 0.0, "change_in_the_work_function_eV": -0.46, "atoms_around_the_adatom_A": "Ru 0.00 0.00 0.00; Mo -0.86 -1.37 -1.66; Mo 0.83 1.34 -1.74; Mo 1.71 -1.29 -1.76; Mo -1.85 1.22 -1.70; O 2.35 2.17 -0.62; O 3.18 -0.47 -0.63; O -3.32 0.00 -0.62; O -1.48 -3.00 -0.64; O -3.10 2.35 -0.60; Mo -0.01 -0.05 -3.97"}, "rearranged structure": {"energy_over_the_lowest_site_eV": -0.388, "nearest_neighbours_A": "1 Mo at 2.32, 1 Mo at 2.36, 1 Mo at 2.77", "height_over_the_clean_slab's_outermost_atom_A": 0.63, "most_displaced_atom_of_the_slab": "O, by 2.56 Å, with its neighbours 1 Mo at 2.00, 1 Mo at 2.04, 1 Mo at 2.06 Å", "adatom's_Bader_charge_e": -0.44, "adatom's_Hirshfeld_moment_muB": 0.0, "change_in_the_work_function_eV": -0.38, "atoms_around_the_adatom_A": "Ru 0.00 0.00 0.00; Mo -0.87 -1.35 -1.68; Mo 0.86 1.35 -1.73; Mo 1.77 -1.25 -1.73; Mo -1.78 1.22 -1.85; O 3.20 -0.38 -0.59; O 2.33 2.23 -0.59; O -1.43 -3.00 -0.62; O -3.09 2.14 -0.60; Mo 0.05 -0.05 -3.98"}}, "in_the_other_searches": {"rev-vdW-DF2": {"lowest site": {"nearest_neighbours_A": "1 Mo at 2.25, 1 Mo at 2.53, 1 O at 2.63, 1 Mo at 2.66", "size_of_the_adatom's_moment_muB": 0.0}, "saddle of the easiest hop": {"nearest_neighbours_A": "1 Mo at 2.23, 1 Mo at 2.39", "size_of_the_adatom's_moment_muB": 0.0}}, "RPBE": {"lowest site": {"nearest_neighbours_A": "1 Mo at 2.26, 1 Mo at 2.55", "size_of_the_adatom's_moment_muB": 0.0}, "saddle of the easiest hop": {"nearest_neighbours_A": "1 Mo at 2.24, 1 Mo at 2.43", "size_of_the_adatom's_moment_muB": 0.0}}}, "clean_surface": {"work_function_eV": {"r²SCAN+rVV10": 5.16, "rev-vdW-DF2": 5.37, "RPBE": 5.03}, "top_layer's_d_band_centre_from_the_Fermi_level_eV": {"r²SCAN+rVV10": {"Mo": -0.33}}}, "free_atom": {"moment_muB": {"r²SCAN+rVV10": 4.0, "rev-vdW-DF2": 4.0, "RPBE": 4.0}}, "notes_on_the_results": {"doubts": ["RPBE converged on a lower minimum than the one given, which the search's last paths don't include, so it may have missed a lower site.", "The search met a structure in which the atom has gone beneath the surface, or displaced or reacted with its atoms, and which is 0.39 eV lower in r²SCAN+rVV10, 0.39 eV lower in rev-vdW-DF2 and 0.58 eV lower in RPBE. So any barriers are those of a metastable adatom, and the barrier to that structure, which wasn't calculated, may be lower.", "In RPBE a path between sites that is lower than the hop leads down into a rearranged structure, on the corrected potential. It wasn't counted as a hop, so the atom may well sink or react before it hops, and no rates are given."]}, "run_times": ["r²SCAN+rVV10 relaxation of a clean slab (72 atoms): 1,120 s on 16 vCPUs (AMD EPYC).", "search for sites and paths on the learned potential PET-MAD-S v1.6.0 (73 atoms): 1,197 s on 8 vCPUs (AMD EPYC).", "r²SCAN+rVV10 single points that steer the search in the DFT code, 18 runs (73 atoms): 142 to 797 s each on 16 vCPUs (AMD EPYC, Intel Xeon).", "search for sites and paths on the learned potential PET-MAD-S v1.6.0, corrected to the DFT points so far, 14 runs (73 atoms): 430 to 2,951 s each on 16 vCPUs (AMD EPYC, Intel Xeon).", "r²SCAN+rVV10 points that settle a minimum, and its search for lower states, in the DFT code, 3 runs (73 atoms): 859 to 1,205 s each on 16 vCPUs (AMD EPYC, Intel Xeon).", "r²SCAN+rVV10 points that settle a saddle, and its search for lower states, in the DFT code, 7 runs (73 atoms): 686 to 1,868 s each on 16 vCPUs (AMD EPYC, Intel Xeon).", "r²SCAN+rVV10 single point of a clean slab, with the search for lower states, in the DFT code (72 atoms): 972 s on 16 vCPUs (AMD EPYC).", "r²SCAN+rVV10 states of a free atom in the DFT code (1 atoms): 60 s on 8 vCPUs (AMD EPYC).", "r²SCAN+rVV10 single points for the adatom's vibrations in the DFT code, 2 runs (73 atoms): 478 to 835 s each on 16 vCPUs (AMD EPYC, Intel Xeon).", "rev-vdW-DF2 relaxation of a clean slab, 2 runs (72 atoms): 62 to 429 s each on 16 vCPUs (AMD EPYC, Intel Xeon).", "rev-vdW-DF2 single point of a clean slab, with the search for lower states, in the DFT code (72 atoms): 368 s on 16 vCPUs (Intel Xeon).", "rev-vdW-DF2 states of a free atom in the DFT code (1 atoms): 30 s on 8 vCPUs (AMD EPYC).", "rev-vdW-DF2 points that settle a minimum, and its search for lower states, in the DFT code, 3 runs (73 atoms): 452 to 691 s each on 16 vCPUs (AMD EPYC, Intel Xeon).", "rev-vdW-DF2 points that settle a saddle, and its search for lower states, in the DFT code, 6 runs (73 atoms): 499 to 2,548 s each on 16 vCPUs (AMD EPYC, Intel Xeon).", "convergence of a site or saddle in the DFT code, with no result as it ran out of memory: 899 s on 16 vCPUs (Intel Xeon).", "rev-vdW-DF2 points that settle a saddle, and its search for lower states, in the DFT code (73 atoms): 2,105 s on 32 vCPUs (AMD EPYC).", "rev-vdW-DF2 single points that steer the search in the DFT code, 15 runs (73 atoms): 159 to 467 s each on 16 vCPUs (AMD EPYC, Intel Xeon).", "RPBE relaxation of a clean slab, 2 runs (72 atoms): 64 to 455 s each on 16 vCPUs (AMD EPYC, Intel Xeon).", "RPBE single point of a clean slab, with the search for lower states, in the DFT code (72 atoms): 380 s on 16 vCPUs (Intel Xeon).", "RPBE states of a free atom in the DFT code (1 atoms): 18 s on 8 vCPUs (AMD EPYC).", "RPBE points that settle a minimum, and its search for lower states, in the DFT code, 4 runs (73 atoms): 392 to 702 s each on 16 vCPUs (AMD EPYC, Intel Xeon).", "RPBE points that settle a saddle, and its search for lower states, in the DFT code, 9 runs (73 atoms): 599 to 1,470 s each on 16 vCPUs (AMD EPYC, Intel Xeon).", "RPBE single points that steer the search in the DFT code, 17 runs (73 atoms): 97 to 414 s each on 16 vCPUs (AMD EPYC, Intel Xeon)."]}